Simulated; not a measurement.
{"formula": "BaSn2Bi2", "space_group": "I4/mmm", "property": "band gap", "method": {"name": "HSE06, without phonons or spin–orbit coupling", "program": "dft", "known_error": "In our tests HSE06 closed several narrow gaps, of up to 0.3 eV, and an optical one of 0.75 eV. A zero can also be false where the real crystal has a lower symmetry."}, "values": {"band_gap_eV": 0.0, "band_gap_with_spin_orbit_eV": null}, "structure": {"cell": {"a": 5.912, "c": 9.973}, "sites": [["Ba", "2a", 0, 0, 0], ["Sn", "4e", 0, 0, 0.354], ["Bi", "4d", 0, 0.5, 0.25]], "relaxed_in": "r²SCAN+rVV10", "starting_structure": "a calculated one from the Open Quantum Materials Database"}, "ground_state": {"method": "r²SCAN+rVV10", "program": "dft", "energy_above_hull_meV_per_atom": 95, "band_gap_eV": 0.0, "band_gap_with_spin_orbit_eV": 0.0, "magnetic_order": "none"}, "notes_on_the_results": {"notes": ["HSE06 with spin–orbit coupling wasn't run, since so plain a metal would have no gap with it either."]}, "run_times": {"this_property": ["HSE06 single point with band energies (5 atoms, 5×5×5 k-mesh, bands at 10 k-points): 42 s on 16 vCPUs (Intel Xeon)."]}}